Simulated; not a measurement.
{"what": "the Al 2p, N 1s and O 1s XPS lines at a defect", "defect": "Al in place of Ta", "place": "in the electrode's outer plane at interface 1", "stack": "monoclinic HfO₂(001) between TaN(001) electrodes", "model": "The clean cell has 310 atoms and an area of 132 Å², with sides of 11.5 and 11.6 Å. It repeats the electrode and the oxide with no vacuum, so it's a shorted capacitor with two interfaces, whose outer planes of metal are 19.0 Å apart. The electrode is 5 atomic planes of stoichiometric rock-salt TaN(001). It's strained by +3.4% and +2.0% in the plane, to fit the oxide, which has r²SCAN's lattice. The oxide has its exact formula, with no further oxygen for the electrode. From interface 1 to 2, its planes of 10 cations have 12, 18, 20, 20, 20, 19 and 11 O atoms before, between and after them. The electrode has drawn O outwards, so that the oxide's outer layers are rebuilt and have O vacancies of their own. The learned potential PET-MAD annealed its faces from 2200 K, with springs that kept the electrode whole and the layers from mixing. r²SCAN took the lowest of 2 such stacks, tried 28 local disturbances on it (none of the last round lowered it by over 0.06 eV), and relaxed its atoms and period. It is one model, and a real interface has many structures. ", "method": "XPS binding energies by ΔSCF in VASP 6.6.1, with plane waves to 420 eV and PAW potentials, in the meta-GGA r²SCAN, the meta-GGA LAK and the GGA PBEsol, each self-consistent. A binding energy is the total energy with one core electron taken from one atom, less the ground state's, with the atoms held. The valence electrons relax about the hole. The hole is spherical and has no spin, and the other core electrons are frozen, so there are no multiplets, spin–orbit splittings, satellites or widths. The structures were relaxed beforehand in our DFT code's r²SCAN. The runs have the one k-point (¼, ¼, 0), 0.2 eV of Gaussian smearing and no spin. The electron goes to the Fermi level, so the cell stays neutral. The hole's periodic images are removed by this study's own model of a Gaussian charge between grounded plates, with the oxide's calculated optical permittivity. The metal's electrons screen the hole, partly on its own atom, whose gain is counted in the bands within about 1 eV of the Fermi level. Holes are made only in the metal and within about 5.5 Å of it, since in so small a cell a further one and its images can pull the oxide's conduction band down to the Fermi level. The defect has the lowest form that a search found near its site, from starts that were built by rule or proposed by learned potentials. It's named as it was built, and its bonds show what it became. Only a few of the added and near atoms have a hole. Most near ones were picked for a bond to an added atom or for the largest change of their potential in our DFT code, so they aren't typical. The Fermi level sets its charge. Its own images are removed by that model too, with the static permittivity and a charge that is fitted to the far atoms' levels. The PAW files are Al_GW, Hf_sv_GW, N, O and Ta_sv_GW. Where mixing didn't settle, a run went on by direct minimisation, and any error from FEXCP is that first try's.", "known_errors": "Against measurements, this study's HSE06 values (r²SCAN's at metals) were off on average by 0.32 eV (28.4%) in 55 shifts of atoms at interfaces or defects (with the right sign in 50 of the 51 of 0.3 eV or more), 0.33 eV (12.1%) in 16 shifts between layers (with the right sign in 16 of the 16 of 0.3 eV or more) and 0.42 eV (42% of a typical shift of 1 eV) in 38 lines counted from another element's or from a metal's Fermi level. Our marks are 25% with nine right signs in ten for each of the first two groups, and 0.5 eV for the third. By those, the first misses. Without GeO₂'s values, whose miss led us to change Ge's PAW file, the first group was 0.29 eV (26.6%) off, and the first misses. 49 more measured values have no calculated one. A measured peak's assignment to a bonding is itself often inferred, and some were measured on another shell, as Ga's and Ge's 3d. Of the shifts in the first two groups, O's 12 were 0.50 eV (32.1%) off. As a test of the frozen core, HSE06's shifts between gas molecules were set against all-electron ΔSCF in PySCF: Al 2p was, on average over 2 shifts, 0.15 eV (12%) off; N 1s was, on average over 5 shifts, 0.07 eV (2%) off; O 1s was, on average over 15 shifts, 0.02 eV (1%) off. The oxide's binding energies include this model's interface dipole, and are probably too high: against 18 measurements, such stacks' barriers for electrons in our DFT code's HSE06 were 0.8 eV off on average (25%) with oxidised interfaces and 1.3 eV (42%) with stoichiometric ones, mostly too low. In r²SCAN, in two stacks on Ru, a 4 × 4 mesh of k-points lowered the metal's line by 0.12 to 0.13 eV, which can be most of a metal atom's shift, and six of the oxide's by up to 0.06 eV (6% of a shift of 1 eV). In four stacks, twice the area moved eight of the oxide's lines by −0.07 to +0.12 eV. It raised most those whose hole draws part of an electron into the oxide, as happens where the barrier is low. ", "notes": ["With the defect, 5 bonds beyond the defect's own atoms have formed or broken, so the changes include a rearrangement of the stack.", "The electrode has drawn O outwards, so that the oxide's outer layers are rebuilt and have O vacancies of their own. "], "conventions": "A shift is positive where the binding energy is higher, and counts from a layer's mean line in the clean stack: N 1s from that of the electrode and O 1s from that of the monoclinic HfO₂(001). A mean line is that of the layer's regular inner atoms, with their mean initial state and the mean screening of up to three of them. In the oxide they are those 3 to 5.5 Å from the metal, which screens them more than it would a thick film, and so unevenly that this zero is uncertain by a few tenths of an eV. A shift's initial-state part is that of the core's Kohn–Sham level in the ground state, and its final-state part is the rest, which comes from how the hole is screened. Each binding energy is calculated as a difference from the same line in a gas, and put on an absolute scale by the measured Al 2p at 79.33 eV in Al(C₅H₇O₂)₃ (as given in Schaaf, Lawrence Berkeley Laboratory preprint LBL-4176, 1975, on an old scale that is probably about 0.2 eV low), N 1s at 405.56 eV in NH₃ (as given in Huang, J. Chem. Theory Comput., 20, 7990, 2024) and O 1s at 539.9 eV in H₂O (as given in Huang, J. Chem. Theory Comput., 20, 7990, 2024). A shift uses no measured value. Bader charges are our DFT code's, in r²SCAN, without the hole. Atoms keep their numbers in the clean stack. A depth counts from the plane that divides two layers, which an interface's own atoms can lie on either side of. Added atoms follow the last. A change is an atom's binding energy with the defect, less its own in the clean stack. Places in Å count from the defect's centre, with z across the layers.", "mean_lines_of_the_clean_stack": [{"line": "N 1s", "layer": "electrode", "inner_atoms": 13, "of_which_a_hole_counts_in_the_mean": 1, "shift_eV": "the zero", "N 1s binding energy from the Fermi level, eV": {"r²SCAN": 397.71, "LAK": 397.64, "PBEsol": 398.01}, "standard_deviation_of_their_initial_state_shifts_in_PBEsol_eV": 0.23}, {"line": "O 1s", "layer": "monoclinic HfO₂(001)", "inner_atoms": 36, "of_which_a_hole_counts_in_the_mean": 3, "shift_eV": "the zero", "O 1s binding energy from the Fermi level, eV": {"r²SCAN": 531.67, "LAK": 531.7, "PBEsol": 531.68}, "standard_deviation_of_their_initial_state_shifts_in_PBEsol_eV": 0.31, "part of the line that is screening by the other layers, in the continuum model, eV": -0.33}], "the_same_atoms_in_the_clean_stack": [{"atom": "N108", "place": "in the electrode's outer plane at interface 1", "bonds_angstrom": {"Ta128": 2.118, "Ta118": 2.122, "Ta88": 2.127, "Ta110": 2.293, "Ta119": 2.611}, "bader_charge": -1.69, "N 1s shift, eV": {"r²SCAN": -0.35, "LAK": -0.35, "PBEsol": -0.35}, "parts_of_PBEsol's_shift_eV": {"initial_state": -0.38, "final_state": 0.03}, "N 1s binding energy from the Fermi level, eV": {"r²SCAN": 397.35, "LAK": 397.28, "PBEsol": 397.66}}, {"atom": "O136", "place": "2.0 Å into the monoclinic HfO₂(001) from the electrode's outer plane at interface 1", "bonds_angstrom": {"Hf142": 1.936, "Hf146": 2.025, "Ta128": 2.282}, "bond_angles_degrees": [99, 126, 135], "bader_charge": -1.32, "O 1s shift, eV": {"r²SCAN": -0.49, "LAK": -0.5, "PBEsol": -0.42}, "parts_of_PBEsol's_shift_eV": {"initial_state": -0.29, "final_state": -0.13}, "O 1s binding energy from the Fermi level, eV": {"r²SCAN": 531.18, "LAK": 531.19, "PBEsol": 531.25}, "its_gain_of_electrons_with_the_hole_in_r²SCAN": 0.0}], "with_the_defect": [{"place": "0.3 Å outside the electrode's outer plane at interface 1", "new_bonds_angstrom": {"Ta88–N98": 2.22, "N91–Ta102": 2.25, "N98–Al311": 1.84, "N108–Al311": 1.86, "N111–Ta129": 2.54, "N120–Al311": 1.93, "O136–Al311": 1.81}, "broken_bonds_angstrom": {"Ta76–N98": 2.94, "N108–Ta119": 3.03}, "atoms_with_a_hole": [{"atom": "Al311", "which": "added", "place": "0.3 Å outside the electrode's outer plane at interface 1", "bonds_angstrom": {"O136": 1.809, "N98": 1.845, "N108": 1.861, "N120": 1.933}, "bader_charge": 2.48, "Al 2p binding energy from the Fermi level, eV": {"r²SCAN": 74.19, "LAK": 74.23, "PBEsol": 74.21}}, {"atom": "N108", "which": "bonded to the added Al", "place": "in the electrode's outer plane at interface 1", "bonds_angstrom": {"Al311": 1.861, "Ta118": 2.108, "Ta88": 2.163, "Ta110": 2.336}, "bader_charge": -1.92, "N 1s shift, eV": {"r²SCAN": -1.07, "LAK": -1.06, "PBEsol": -1.07}, "parts_of_PBEsol's_shift_eV": {"initial_state": -1.23, "final_state": 0.16}, "N 1s binding energy from the Fermi level, eV": {"r²SCAN": 396.64, "LAK": 396.58, "PBEsol": 396.94}, "change_eV": {"r²SCAN": -0.72, "LAK": -0.7, "PBEsol": -0.72}, "parts_of_PBEsol's_change_eV": {"initial_state": -0.85, "final_state": 0.13}}, {"atom": "O136", "which": "bonded to the added Al", "place": "2.0 Å into the monoclinic HfO₂(001) from the electrode's outer plane at interface 1", "bonds_angstrom": {"Al311": 1.809, "Hf142": 1.961, "Hf146": 2.123}, "bond_angles_degrees": [115, 120, 121], "bader_charge": -1.5, "O 1s shift, eV": {"r²SCAN": 0.45, "LAK": 0.49, "PBEsol": 0.37}, "parts_of_PBEsol's_shift_eV": {"initial_state": 0.16, "final_state": 0.21}, "O 1s binding energy from the Fermi level, eV": {"r²SCAN": 532.12, "LAK": 532.19, "PBEsol": 532.05}, "its_gain_of_electrons_with_the_hole_in_r²SCAN": 0.01, "change_eV": {"r²SCAN": 0.94, "LAK": 1.0, "PBEsol": 0.79}, "parts_of_PBEsol's_change_eV": {"initial_state": 0.46, "final_state": 0.33}}], "near_atoms_angstrom": {"Al311": [0.0, 0.0, 0.0], "O136": [-0.57, -0.49, 1.65], "N98": [-0.64, 0.56, -1.64], "N108": [0.07, -1.8, -0.46], "N120": [1.58, 1.11, -0.14], "Ta110": [2.37, -1.44, -0.35], "Ta88": [-0.25, -1.42, -2.56], "Ta100": [1.35, 1.11, -2.43], "O135": [2.0, -1.48, 1.68], "N127": [-3.05, 0.28, -0.34], "Hf142": [-1.43, 0.93, 2.69], "N121": [-0.92, 3.09, -0.35], "N80": [2.05, -1.12, -2.42], "Hf146": [0.22, -2.22, 2.58], "Ta124": [1.12, 3.23, -0.35], "Ta119": [-2.96, -1.78, -0.38], "O151": [0.4, 1.48, 3.23]}, "PBEsol's initial-state changes of the near atoms' lines, with no hole, eV": {"O136 1s": 0.46, "N98 1s": -0.05, "N108 1s": -0.85, "N120 1s": -0.42, "Ta110 4f": -0.24, "Ta88 4f": 0.17, "Ta100 4f": -0.03, "O135 1s": 0.23, "N127 1s": -0.44, "Hf142 4f": 0.27, "N121 1s": 0.02, "N80 1s": -0.17, "Hf146 4f": 0.33, "Ta124 4f": 0.09, "Ta119 4f": 0.28, "O151 1s": 0.02}}], "agreement_of_the_functionals_on_the_changes": {"margin": 0.1, "all methods": {"on_each_atom's_sign": {"agree": 2, "disagree": 0}, "on_each_pair's_order": {"agree": 1, "disagree": 0}}, "LAK against r²SCAN": {"on_each_atom's_sign": {"agree": 2, "disagree": 0}, "on_each_pair's_order": {"agree": 1, "disagree": 0}, "mean_difference": 0.04, "mean_absolute_difference_as_percent_of_the_mean_size": 4.8, "mean_absolute_difference_in_changes_between_atoms_as_percent_of_their_mean_size": 2.4}, "PBEsol against r²SCAN": {"on_each_atom's_sign": {"agree": 2, "disagree": 0}, "on_each_pair's_order": {"agree": 1, "disagree": 0}, "mean_difference": -0.075, "mean_absolute_difference_as_percent_of_the_mean_size": 9.0, "mean_absolute_difference_in_changes_between_atoms_as_percent_of_their_mean_size": 9.0}}, "median minutes for one hole on 32 CPUs, with each functional starting from the last one's orbitals": {"PBEsol": 14.1, "r²SCAN": 7.0, "LAK": 13.0}, "run_times": ["single points of the ground state in VASP, in PBEsol, then r²SCAN, then LAK, 2 runs (310 atoms): 1,639 to 2,289 s each on 32 vCPUs (AMD EPYC).", "single points with a core hole in VASP, in PBEsol, then r²SCAN, then LAK, 9 runs (310 atoms): 1,307 to 3,888 s each on 32 vCPUs (AMD EPYC, Intel Xeon)."]}